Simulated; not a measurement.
{"formula": "Na2CuMgF6", "space_group": "P2_1/c", "property": "magnetic ground state among collinear orders", "method": {"name": "r²SCAN+U (U = 3 eV on Cu)", "program": "dft", "known_error": "It can choose the wrong order, or give one to a crystal that really has none, and on three antiferromagnets of divalent Cu in our tests, r²SCAN with a U made the strongest coupling 1.3 to 1.9 times the measured one. Its competing phases and elements may have used any of our builds. Put on one zero, their energies agreed within 0.13 meV per atom in nine of ten, but about one magnetic run in fifty ended in another state."}, "notes": ["The moments are spins alone, and a site's is that within a sphere whose radius is about 0.4 of its atom's shortest bond.", "A label such as F1 counts that element's sites, in the structure's order.", "In our tests on five chlorides and bromides, the gap in r²SCAN with a U was up to 1.5 eV too narrow. We have tested no fluoride, whose gap may be several eV too narrow."], "caution": "Some of these results are doubtful; see the notes after them.", "values": {"magnetic_order": "antiferromagnetic", "kind_of_order_is_decided_in_this_method": false, "net_moment_μB_per_formula_unit": 0.0, "site_moments_μB": {"Cu": [0.82, -0.82], "F1": [0.05, -0.05]}, "list_of_orders": [{"order": "the ground state's order (spins opposed in all of the Cu–Cu pairs at 5.37 Å, none at 5.40 Å, all at 5.42 Å and none at 7.47 Å)", "energy_meV_per_magnetic_atom": -0.1}, {"order": "spins opposed in half of the Cu–Cu pairs at 5.37 Å, all at 5.40 Å, half at 5.42 Å and none at 7.47 Å", "energy_meV_per_magnetic_atom": -0.1}, {"order": "spins opposed in half of the Cu–Cu pairs at 5.37 Å, all at 5.40 Å, half at 5.42 Å and all at 7.47 Å", "energy_meV_per_magnetic_atom": -0.1}, {"order": "spins opposed in half of the Cu–Cu pairs at 5.37 Å, none at 5.40 Å, half at 5.42 Å and none at 7.47 Å", "energy_meV_per_magnetic_atom": -0.1}, {"order": "parallel spins", "energy_meV_per_magnetic_atom": 0}]}, "structure": {"cell": {"a": 5.397, "b": 5.598, "c": 9.163, "beta": 125.37}, "sites": [["Na", "4e", 0.2682, 0.0585, 0.753], ["Cu", "2a", 0, 0, 0], ["Mg", "2d", 0.5, 0, 0.5], ["F", "4e", 0.1445, 0.0331, 0.2436], ["F", "4e", 0.2571, 0.6919, 0.0536], ["F", "4e", 0.3623, 0.2059, 0.0504]], "relaxed_in": "r²SCAN+U (U = 3 eV on Cu)", "starting_structure": "a calculated one from the Alexandria database"}, "ground_state": {"method": "r²SCAN+U", "program": "dft", "energy_above_hull_meV_per_atom": 12}, "notes_on_the_results": {"notes": ["By their coarse meshes of k-points, the list's energies can be several meV off.", "The lowest orders that were compared lie within 1 meV per magnetic atom of each other, so in this method the crystal would order only below about 10 K, if at all, unless other pairs of spins couple more strongly.", "The magnetic order is undecided, since the lowest states are too close to rank with confidence. One of them has a net moment of 1.0 μB per formula unit, and the values are for another. Spins are opposed in all of the Cu–Cu pairs at 5.37 Å and in none at 5.40 Å. The spins form alternating (001) layers, 3.7 Å apart.", "This is the lowest state found from 11 collinear starts. The list's distances and energies, per Cu, are from rougher runs with fewer k-points, on the structure relaxed from parallel spins. With the full k-points, and relaxed only where that promised a gain, this state lies 0.1 meV per Cu below parallel spins. Relaxing this order promised next to no gain, so its structure is the one to which the parallel start relaxed. The gap depends on the order: in r²SCAN+U and on the same k-points, another state, with a net moment of 1.0 μB per formula unit, has a gap that is 0.09 eV narrower. In the rougher runs, an opposed order at −0.1 meV per Cu has a gap in r²SCAN+U that is 0.15 eV wider than parallel spins'. The list leaves out further states, from −0.1 up.", "The electrons with a U may settle in several states, and this is the lowest that a search found in this cell."]}}